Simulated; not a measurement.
{"formula": "GeO2", "space_group": "P3_121", "property": "relaxed structure and ground state", "method": {"name": "rev-vdW-DF2", "program": "VASP 6.6.1", "in_general": "The crystal is relaxed with density functional theory in VASP, a plane-wave PAW code, using rev-vdW-DF2, a nonlocal van der Waals functional, with spin. DFT starts from a learned potential's guess (PET-MAD or PET-OMat) where that lies near the starting structure, and from the starting structure too where the guess goes far. A few collinear magnetic orders are tried wherever a moment survives, and the relaxation keeps the starting symmetry unless such an order lowers it. All this is at 0 K, for perfectly ordered crystals, without zero-point energy, spin–orbit coupling or a Hubbard U. VASP gives the energies, forces and stresses, and our own optimiser moves the atoms and the cell, with the stress corrected for the finite cutoff."}, "structure": {"cell": {"a": 4.977, "c": 5.713}, "sites": [["Ge", "3a", 0.4487, 0, "1/3"], ["O", "6c", 0.0837, 0.6924, 0.4197]], "relaxed_in": "rev-vdW-DF2", "starting_structure": "a measured one from the Crystallography Open Database", "before_relaxation": {"space_group": "P3_121", "cell": {"a": 4.989, "c": 5.653}, "sites": [["Ge", "3a", 0.4512, 0, "1/3"], ["O", "6c", 0.0952, 0.6978, 0.4238]]}}, "values": {"volume_Å3_per_atom": 13.62, "density_g_per_cm3": 4.25, "formation_energy_eV_per_atom": -1.686, "band_gap_eV": 3.24, "least_direct_gap_eV": 3.29, "magnetic_order": "none"}, "measured": ["Measured at 298 K: a = 4.989 Å and c = 5.653 Å (Lignie et al., Journal of Applied Crystallography, 2012; COD 2300365). The relaxed volume is 0.6% larger. In the measured cell, the relaxed fractional coordinates put every atom within 0.06 Å of its measured place."], "notes_on_the_results": {"notes": ["Relaxed GeO₂: space group P3_121, 9 atoms in the primitive cell, 13.62 Å³ per atom, 4.25 g/cm³", "Neighbours: Ge has 4 O (2 at 1.76 and 2 at 1.77 Å) [GeO₄ tetrahedron, angles 106 to 114°]. O has 2 Ge at 1.76 and 1.77 Å (127° apart). The shortest Ge–Ge distance is 3.16 Å.", "Formation energy: −1.686 eV per atom, from Ge (space group Fd-3m) and O₂ molecules.", "Magnetism: no moments survive from a start with parallel spins.", "Band gap (rev-vdW-DF2): 3.24 eV, indirect, from a point near k = (0.41, 0, 0.09) to Γ. The least direct gap is 3.29 eV, at Γ. Here k is in the reciprocal axes of the conventional cell."]}, "run_times": {"this_calculation": ["VASP, rev-vdW-DF2 single point, 2 runs (9 atoms): 45 s (180 k-points) and 56 s (4×4×4 k-mesh, spin-polarised, light settings) on 16 vCPUs.", "The learned potential PET-OMat, finite-difference Hessian to precondition DFT's relaxation (9 atoms): 11 s on 4 vCPUs (AMD EPYC).", "VASP, rev-vdW-DF2 relaxation (9 atoms, 4×4×4 k-mesh, 4 steps): 87 s on 16 vCPUs (AMD EPYC).", "VASP, rev-vdW-DF2 single point with band energies, 2 runs (9 atoms, 100 k-points): 96 s (bands at 31 k-points) and 2.1 min (bands at 106 k-points) on 16 vCPUs (AMD EPYC).", "Together these used 1.8 vCPU-hours."]}}